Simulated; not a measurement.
{"formula": "Na14Cd2O9", "space_group": "P-3", "property": "point defect", "of": {"defect": "interstitial Na"}, "method": {"name": "HSE06 supercell at one k-point, with the atoms held where r²SCAN left them after a search in PBEsol, and corrected for its size", "program": "VASP 6.6.1, with our DFT code for the band gap and the permittivities, and pydefect 0.10.1 for the correction"}, "notes": ["Charges from +1 to −1 were calculated, in a supercell of 75 atoms whose images lie 11.5 Å apart. There, at one mean-value k-point, away from Γ, VASP relaxed six defect structures with PBEsol, and then, with r²SCAN, the best at each charge that the defect held. A relaxation stops, often at its first step in the second functional, once it is predicted to gain under 4 meV more in the first or 8 meV in the second, and that gain is counted. One that runs out of steps may have up to 50 meV left. The size correction (after Kumagai and Oba) uses a static permittivity of 6.6 to 7.7 by axis.", "Only its likeliest places were calculated, so a lower one may have been missed. Only the nearest neighbours are listed, so longer bonds may be left out.", "The remaining notes are on the crystal's structure and ground state.", "The gap of an oxide of Zn, Cd, In or tetravalent Sn in r²SCAN is often half the real one."], "caution": "Some of these results are doubtful; see the notes after them.", "values": {"host_band_gap_eV": 2.89, "stable_charges": [1, 0], "transition_levels": [{"charges": "+1/0", "above_valence_band_eV": 2.79, "below_conduction_band_eV": 0.09, "kind": "shallow donor"}]}, "structure": {"cell": {"a": 6.728, "c": 9.374}, "sites": [["Na", "2c", 0, 0, 0.2539], ["Na", "6g", 0.0411, 0.3583, 0.0922], ["Na", "6g", 0.0609, 0.6867, 0.4094], ["Cd", "2d", "1/3", "2/3", 0.7403], ["O", "1a", 0, 0, 0], ["O", "2d", "1/3", "2/3", 0.9753], ["O", "6g", 0.0388, 0.6947, 0.6598]], "relaxed_in": "r²SCAN", "starting_structure": "a calculated one from the Materials Project"}, "ground_state": {"method": "r²SCAN", "program": "our DFT code", "energy_above_hull_meV_per_atom": 2, "magnetic_order": "none"}, "notes_on_the_results": {"notes": ["VASP then ran HSE06 on two of the defect's structures and on the perfect cell, with the atoms held. Those are the states that were stable in r²SCAN or might become so, and the hybrid hasn't tested any other charge. The valence-band top is the perfect cell's highest level, moved by r²SCAN's step from its k-point to the true top, and the gap of 2.9 eV is HSE06's by our DFT code.", "As the Fermi level rises through the gap, the defect's charge goes from +1 to 0. (+1/0) is shallow: no deeper state of its electron was found, and a hydrogen-like model with a calculated band mass of 0.36 free-electron masses binds it by roughly 0.091 eV. No negative state was found to be stable in the gap.", "Counting from the valence-band top, the study from r²SCAN's energies, in the same gap, has (+1/0) shallow, about 0.091 eV from the conduction-band bottom by a hydrogen-like model.", "At a charge of +1, it has 4 O at 2.28 to 2.41 Å and 6 Na at 2.73 Å.", "In HSE06 some of the charge is in a band at a charge of 0, so that state is left out.", "These further numbers aren't settled. A state at a charge of 0 isn't counted, since some of the charge is in a band. If it is counted, then by HSE06's own states, at +1 and 0, (+1/0) lies 0.19 eV inside the conduction band. The energy of so spread an electron depends on the cell. At its one k-point, the perfect crystal's lowest empty level lies 0.61 eV above the conduction-band bottom, and the electron gains up to 0.12 eV by exchange with itself.", "A shallow level's depth isn't the hybrid's own, since the model takes its mass and permittivity from the study in r²SCAN. HSE06 often makes so wide a gap too narrow, by a few tenths of an eV or, in the widest, by over 2 eV, so levels may lie further from one edge or both than is given, and one just inside the true gap may be missed."], "on_the_method": {"known_error": "This sort of defect wasn't checked systematically, but donors' levels deeper than 0.1 eV were 0.3 eV from measured ones on average, and anion vacancies' 0.5 eV."}}, "run_times": {"this_property": ["Our DFT code, r²SCAN single point (25 atoms, 24 k-points): 13 s on 4 vCPUs (AMD EPYC).", "Our DFT code, HSE06 single point (25 atoms, 24 k-points): 55 s on 16 vCPUs (AMD EPYC).", "Our DFT code, r²SCAN single point with band energies (25 atoms, 48 k-points, bands at 4 k-points): 16 s on 4 vCPUs (AMD EPYC).", "Our DFT code, r²SCAN DFPT Γ-point phonons, permittivity and Born charges with their ground state (25 atoms, 48 k-points, further k-points of its own for the field's response): 73 s on 16 vCPUs (AMD EPYC).", "pydefect, finite-size charge corrections, 7 runs: 2 to 4 s each on 4 vCPUs, summing to 19 s.", "Its runs, timed or not, include those on the perfect crystal, and the semilocal search for the defect's structures."]}}